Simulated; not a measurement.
{"material": "amorphous La₀.₉Tm₀.₁O₁.₅ on 4H-SiC", "family": "amorphous insulators on GaN and silicon carbide", "design": {"channel": "4H-SiC", "host": "La", "guest": "Tm", "share": 0.1, "nitrogen": 0}, "what": "one cell of amorphous La₀.₉Tm₀.₁O₁.₅", "formula": "La34Tm4O57", "method": "Quenched from the melt with the learned potential PET-MAD, which also gave the vibrations, and relaxed with its cell in r²SCAN (our DFT code). The gap with vibrations is from one snapshot, so its difference from the gap at rest is noisy. A gap is at Γ. It passes over one filled level for every 20 anions, and up to as many empty ones that are spread over fewer than ten atoms. The optical permittivity is from r²SCAN in VASP.", "check_against_measurements": {"summary": "Barriers for holes were compared with 18 photoemission values from three groups, mostly of simple oxides on GaN. A change of insulator within one group's values was 0.63 eV off, against 1.03 eV for predicting no change, but among the metal oxides alone it was hardly better than predicting no change. Barriers for electrons failed the same check (1.6 eV off, no better than no change), and oxynitrides, the interface's own dipole and the other properties are unchecked.", "properties": {"barrier for holes": {"bar": "missed, with an error in a change of 0.63 eV, where 0.5 was allowed and predicting no change gives 1.03", "least_change_taken_as_resolved": "0.65 eV"}}, "failed": {"barrier for electrons": "an error in a change of 1.63 eV, against a bar of 0.50 and 1.60 for predicting no change"}}, "known_limit": "Against 12 measured cases on GaN and SiC, ten of this method's conduction edges were within about 0.8 eV, as often high as low. MgO's was about 3 eV too low, and that of an oxide of Al and Ti 1.5 eV too high. So a change in the barrier for electrons between insulators was no better than predicting none. Where our DFT code holds a lanthanide's 4f shell in the core, it uses pslibrary's PAW files with an added f projector. That projector was set by agreement with VASP, so a repeat in VASP isn't wholly independent.", "caveats": ["The learned potential treated Tm as Lu. DFT has Tm with its 4f shell in the core, so the edges leave out any 4f levels.", "By our own rule, a cell is partly crystallised if its cations' strongest Bragg peak is over half a perfect crystal's. Glassy ones have 0.15 to 0.4 of it, and some lie between.", "The hybrid's gaps of these glasses can miss those of real films by about 2 eV either way. Silica's is 9.9 eV against a measured 8.9 (Afanas'ev and Stesmans, 2000), and MgO's barriers on GaN are 2.3 eV for holes and 0.1 for electrons, against a measured 1.2 and 2.8 (Supardan and colleagues, 2019)."], "quench_ps": 13.8, "partly_crystallised": true, "density_g_cm3": 6.08, "optical_permittivity_zz": 4.029, "gap_ev": {"r2scan": 3.528, "hse06": 4.488, "dielectric_dependent_pbe0": 5.207, "dielectric_dependent_pbe0_with_vibrations": 5.055}, "cations": {"La": {"anions_around": 6.059, "median_bond_angstrom": 2.458}, "Tm": {"anions_around": 5.25, "median_bond_angstrom": 2.201}}, "largest_force_left_ev_angstrom": 0.067, "structure_from_learned_potential": {"lattice_angstrom": [[11.958, 0.0, 0.0], [0.0, 11.958, 0.0], [0.0, 0.0, 11.958]], "sites_fractional": [["La", 0.7162, 0.1824, 0.176], ["La", 0.6521, 0.1813, 0.5865], ["O", 0.0965, 0.3083, 0.1651], ["La", 0.4613, 0.6763, 0.3189], ["O", 0.1542, 0.6335, 0.1147], ["O", 0.8626, 0.7456, 0.0001], ["O", 0.9281, 0.0971, 0.5972], ["La", 0.5124, 0.4521, 0.6448], ["O", 0.1979, 0.6051, 0.6061], ["La", 0.3253, 0.1705, 0.7076], ["O", 0.6689, 0.3149, 0.0251], ["O", 0.9, 0.4657, 0.7646], ["La", 0.0745, 0.7152, 0.4582], ["O", 0.5751, 0.0668, 0.2386], ["O", 0.0451, 0.316, 0.4238], ["O", 0.1746, 0.7833, 0.9051], ["O", 0.319, 0.1026, 0.2305], ["O", 0.5116, 0.0932, 0.7129], ["O", 0.2802, 0.1314, 0.5046], ["Tm", 0.9177, 0.9748, 0.2596], ["La", 0.8564, 0.9066, 0.6706], ["O", 0.5425, 0.0633, 0.4732], ["La", 0.8078, 0.5155, 0.5913], ["O", 0.9499, 0.9719, 0.8452], ["La", 0.1406, 0.9687, 0.8765], ["O", 0.9162, 0.5037, 0.0839], ["La", 0.1114, 0.0105, 0.546], ["O", 0.6593, 0.6038, 0.6923], ["O", 0.4254, 0.7633, 0.8943], ["Tm", 0.0591, 0.5374, 0.7106], ["La", 0.7987, 0.9266, 0.9761], ["La", 0.5146, 0.9332, 0.1158], ["La", 0.2008, 0.9271, 0.25], ["La", 0.2049, 0.4223, 0.5075], ["O", 0.4113, 0.2474, 0.8744], ["O", 0.8846, 0.0792, 0.1145], ["O", 0.6047, 0.5546, 0.2364], ["La", 0.0159, 0.1892, 0.0289], ["O", 0.6346, 0.0495, 0.9808], ["O", 0.5572, 0.311, 0.4942], ["O", 0.14, 0.0375, 0.0737], ["La", 0.5148, 0.9342, 0.8309], ["La", 0.2299, 0.4704, 0.1911], ["La", 0.6599, 0.927, 0.37], ["O", 0.0346, 0.8407, 0.2954], ["O", 0.554, 0.5776, 0.486], ["O", 0.3273, 0.3748, 0.0455], ["La", 0.524, 0.4432, 0.0974], ["O", 0.6563, 0.5559, 0.9964], ["O", 0.1049, 0.3726, 0.6782], ["O", 0.1579, 0.56, 0.8546], ["O", 0.4157, 0.5481, 0.7989], ["O", 0.0225, 0.8515, 0.593], ["La", 0.663, 0.4303, 0.367], ["La", 0.3077, 0.1623, 0.0333], ["Tm", 0.5955, 0.7332, 0.5774], ["O", 0.3837, 0.9991, 0.9695], ["O", 0.821, 0.3041, 0.2986], ["O", 0.8203, 0.3063, 0.5611], ["O", 0.4629, 0.8078, 0.6748], ["O", 0.2281, 0.8781, 0.4446], ["La", 0.9485, 0.2642, 0.717], ["La", 0.9581, 0.4476, 0.2792], ["La", 0.2988, 0.7063, 0.7509], ["La", 0.8066, 0.4343, 0.9439], ["Tm", 0.9025, 0.2008, 0.4339], ["O", 0.9605, 0.6156, 0.5866], ["O", 0.6372, 0.3237, 0.7265], ["O", 0.3413, 0.3597, 0.6574], ["O", 0.5668, 0.3115, 0.2412], ["O", 0.3019, 0.3533, 0.3457], ["O", 0.5835, 0.7899, 0.2414], ["O", 0.7331, 0.8349, 0.5343], ["O", 0.6291, 0.809, 0.0135], ["La", 0.1705, 0.2068, 0.3161], ["La", 0.5959, 0.2123, 0.8791], ["La", 0.285, 0.4092, 0.8536], ["La", 0.6025, 0.6797, 0.8655], ["O", 0.8291, 0.5347, 0.3888], ["O", 0.5022, 0.8189, 0.4489], ["O", 0.889, 0.2591, 0.8989], ["O", 0.387, 0.5809, 0.1556], ["O", 0.7012, 0.8668, 0.7951], ["O", 0.7839, 0.8791, 0.2035], ["La", 0.4539, 0.1945, 0.3526], ["La", 0.3935, 0.9463, 0.5377], ["O", 0.3527, 0.8275, 0.1962], ["La", 0.7311, 0.6966, 0.1487], ["O", 0.249, 0.9822, 0.7033], ["La", 0.3114, 0.7232, 0.0429], ["La", 0.0249, 0.6518, 0.9859], ["O", 0.0376, 0.0758, 0.3647], ["O", 0.7989, 0.0719, 0.3603], ["O", 0.1273, 0.5403, 0.3618], ["O", 0.175, 0.1835, 0.8767]]}, "structure_after_r2scan": {"lattice_angstrom": [[12.166, 0.011, -0.096], [0.011, 11.903, 0.169], [-0.096, 0.169, 11.905]], "sites_fractional": [["La", 0.7151, 0.1744, 0.1778], ["La", 0.6528, 0.1611, 0.6038], ["O", 0.0944, 0.3119, 0.1701], ["La", 0.4738, 0.6674, 0.3075], ["O", 0.1447, 0.6256, 0.1162], ["O", 0.8657, 0.7603, 0.0016], ["O", 0.9442, 0.1004, 0.6013], ["La", 0.5155, 0.4329, 0.6456], ["O", 0.1907, 0.6126, 0.6081], ["La", 0.3187, 0.1705, 0.7073], ["O", 0.6626, 0.31, 0.0209], ["O", 0.897, 0.4681, 0.7653], ["La", 0.0765, 0.716, 0.4556], ["O", 0.5741, 0.056, 0.2471], ["O", 0.0481, 0.3129, 0.4285], ["O", 0.1629, 0.788, 0.9094], ["O", 0.3195, 0.1096, 0.2296], ["O", 0.4871, 0.0918, 0.7015], ["O", 0.2864, 0.1217, 0.5011], ["Tm", 0.9213, 0.968, 0.2658], ["La", 0.8577, 0.928, 0.6649], ["O", 0.5481, 0.0507, 0.4783], ["La", 0.805, 0.5154, 0.5893], ["O", 0.9495, 0.9735, 0.8404], ["La", 0.1328, 0.9725, 0.8734], ["O", 0.8929, 0.5188, 0.0851], ["La", 0.1178, 0.004, 0.5466], ["O", 0.6521, 0.5951, 0.7036], ["O", 0.4073, 0.7742, 0.8992], ["Tm", 0.0534, 0.5416, 0.7113], ["La", 0.8029, 0.9454, 0.9715], ["La", 0.5217, 0.9344, 0.1092], ["La", 0.2091, 0.9303, 0.2509], ["La", 0.1987, 0.4265, 0.5096], ["O", 0.4116, 0.2625, 0.8647], ["O", 0.8925, 0.0728, 0.1169], ["O", 0.6073, 0.5449, 0.2317], ["La", 0.022, 0.1894, 0.0384], ["O", 0.6573, 0.0626, 0.0254], ["O", 0.5608, 0.3004, 0.5], ["O", 0.151, 0.0327, 0.0686], ["La", 0.521, 0.9329, 0.8173], ["La", 0.231, 0.4654, 0.193], ["La", 0.6634, 0.9176, 0.3712], ["O", 0.0467, 0.8409, 0.2924], ["O", 0.5655, 0.5623, 0.4844], ["O", 0.3208, 0.3681, 0.0459], ["La", 0.5217, 0.4337, 0.0975], ["O", 0.6475, 0.5536, 0.9957], ["O", 0.1033, 0.3768, 0.687], ["O", 0.1557, 0.5695, 0.8542], ["O", 0.4077, 0.5527, 0.799], ["O", 0.0156, 0.8545, 0.5902], ["La", 0.6679, 0.4182, 0.3681], ["La", 0.3102, 0.1668, 0.0289], ["Tm", 0.5916, 0.7191, 0.5752], ["O", 0.4276, 0.0356, 0.955], ["O", 0.8263, 0.3, 0.2972], ["O", 0.8224, 0.3061, 0.5621], ["O", 0.4708, 0.7968, 0.6786], ["O", 0.2308, 0.8731, 0.4493], ["La", 0.9487, 0.2657, 0.7225], ["La", 0.9557, 0.4506, 0.279], ["La", 0.2826, 0.719, 0.7522], ["La", 0.7952, 0.4307, 0.9396], ["Tm", 0.9059, 0.1991, 0.4372], ["O", 0.9566, 0.612, 0.5776], ["O", 0.6403, 0.309, 0.7364], ["O", 0.3377, 0.363, 0.6498], ["O", 0.5676, 0.3026, 0.2423], ["O", 0.2995, 0.3562, 0.3533], ["O", 0.5886, 0.7831, 0.2229], ["O", 0.7244, 0.8304, 0.5543], ["O", 0.632, 0.8276, 0.9651], ["La", 0.175, 0.207, 0.3254], ["La", 0.5878, 0.1913, 0.886], ["La", 0.2799, 0.4134, 0.8462], ["La", 0.5644, 0.6603, 0.8634], ["O", 0.8253, 0.5318, 0.3826], ["O", 0.5028, 0.8078, 0.4423], ["O", 0.9006, 0.2654, 0.9099], ["O", 0.386, 0.5764, 0.151], ["O", 0.7041, 0.018, 0.7725], ["O", 0.7903, 0.8644, 0.2178], ["La", 0.4585, 0.1873, 0.3587], ["La", 0.3973, 0.9393, 0.5367], ["O", 0.3553, 0.8304, 0.1902], ["La", 0.7383, 0.6889, 0.1376], ["O", 0.2516, 0.9645, 0.7066], ["La", 0.2976, 0.7223, 0.0469], ["La", 0.0169, 0.6532, 0.9861], ["O", 0.0414, 0.0747, 0.3644], ["O", 0.8054, 0.0589, 0.3723], ["O", 0.1228, 0.5424, 0.3619], ["O", 0.1761, 0.1819, 0.8715]]}, "run_times": ["r²SCAN and HSE06 on the channel's crystal in our DFT code (8 atoms): 8 s on 16 vCPUs (Intel Xeon).", "melt, quench and vibrations of the glass with PET-MAD, 6 runs (95 atoms): 990 to 1,668 s each on 4 vCPUs (AMD EPYC, Intel Xeon).", "r²SCAN relaxation of the glass in our DFT code, 6 runs (95 atoms): 172 to 1,456 s each on 16 vCPUs (AMD EPYC, Intel Xeon).", "levels of the glass in our DFT code, once with HSE06 and twice with dielectric-dependent PBE0, 6 runs (95 atoms): 275 to 495 s each on 16 vCPUs (AMD EPYC, Intel Xeon).", "melt and quench of the insulator on the channel with PET-MAD, 10 runs (265 atoms): 951 to 2,254 s each on 16 vCPUs (AMD EPYC, Intel Xeon).", "r²SCAN relaxation of the stack in our DFT code, 10 runs (361 atoms): 263 to 1,034 s each on 16 vCPUs (AMD EPYC, Intel Xeon)."]}